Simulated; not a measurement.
{"formula": "TiTaO4", "space_group": "Cmmm", "property": "Bader charges", "method": {"name": "r²SCAN+U (U = 1.4 eV on Ti), with Bader's analysis of the density", "program": "our DFT code", "known_error": "In our tests on over 100 crystals, our DFT code's and VASP's mean charges of an element differed by 0.01 e in the median, and by about 0.3 e at most, in perchlorates, where our DFT code's match a calculation with all the electrons."}, "notes": ["A Bader charge is not an oxidation state: in a salt it's usually smaller, and in an alloy it also counts how the atoms share the space.", "Our own script averages the atoms' charges, and gives any maximum of the density on a bond between two like atoms of a non-metal or metalloid to those atoms.", "The values leave out spin–orbit coupling.", "The remaining notes are on the crystal's structure and ground state.", "r²SCAN+U can choose the wrong magnetic order, or give one to a crystal that really has none.", "A U can give moments to a compound with one d electron that really has none, as it does the metal SrVO₃, and VO₂, whose ions really pair."], "caution": "The crystal's structure or ground state is in some doubt; see the notes after the results.", "values": {"mean_charges_e": {"Ti": 2.12, "Ta": 3.03, "O": -1.29}, "mean_basin_volumes_Å3": {"Ti": 8.2, "Ta": 9.1, "O": 12.9}}, "structure": {"cell": {"a": 6.553, "b": 6.788, "c": 3.091}, "sites": [["Ti", "2a", 0, 0, 0], ["Ta", "2c", 0.5, 0, 0.5], ["O", "4h", 0.1991, 0, 0.5], ["O", "4i", 0, 0.3118, 0]], "relaxed_in": "r²SCAN+U (U = 1.4 eV on Ti)", "starting_structure": "a calculated one from the Alexandria database"}, "ground_state": {"method": "r²SCAN+U", "program": "our DFT code", "energy_above_hull_meV_per_atom": 45, "magnetic_order": "antiferromagnetic"}, "notes_on_the_results": {"notes": ["The remaining notes are on the crystal's structure and ground state.", "The crystal lies 45 meV per atom above another structure of this formula, one from the Materials Project in space group I4_1md."]}, "run_times": {"this_property": ["Our DFT code, r²SCAN+U single point with Bader charges (12 atoms, 720 k-points, spin-polarised): 30 s on 16 vCPUs (AMD EPYC)."]}}